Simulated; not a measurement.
{"material": "amorphous Si₇₉Ca₂₁ oxynitride with 56% N", "family": "silicate glasses and oxynitrides", "design": {"base": "Si", "second": "Ca", "second_percent": 21, "third": null, "third_percent": 0, "fourth": null, "fourth_percent": 0, "nitrogen": 56}, "nominal_atomic_percent": {"Ca": 8.76, "N": 32.65, "O": 25.65, "Si": 32.94}, "method": "One cell of this glass, which learned potentials quenched from the melt and DFT then relaxed. One cell's values scatter about the glass's. Springs kept the hot anions from pairing. So fast a quench leaves more disorder than a real glass has, and the composition may really crystallise or unmix. VASP then calculated the cells in r²SCAN+rVV10 at one k-point, without spin. A cell counts as relaxed if no force is over 0.15 eV/Å. A learned potential proposes how the ions follow a strain or a field, and directions in which it slides are pinned. That can leave one cell's modulus a fifth too high. The moduli are Voigt's averages, an upper bound. Neighbours are counted within 1.32 times the cation's usual distance to its three nearest anions, and their means are over the cations. The mean bond length averages each kind of bond's median. The formation energy is from the elements' crystals and molecules, whose runs had their own cutoff and k-meshes, with no correction. The electrons' responses are plain r²SCAN's. The spectrum is of independent electrons on a finer mesh, with the empty bands raised by HSE06's shift. Tauc's line is fitted where α is 30,000 to 200,000 per cm, and no gap is given where it ends well below the cells' lowest transitions. The index is at 633 nm, from ε∞ in a finite field, with that spectrum's dispersion.", "check_against_measurements": {"summary": "Against measurements on dense films and bulk glasses of oxides and oxynitrides, this method's mean error, and its root-mean-square error in a change, were: density 1% low and 5% (45 cases); Young's modulus 18% low and 21% (29 cases); index 1% high and 3% (34 cases); dielectric constant κ 3% low and 37% (76 cases); Tauc gap 13% low and 23% (31 cases, and 1 with no value). Over amorphous materials of all sorts, they were 1% high and 2% for 50 bond lengths, and 1% high and 13% for 53 coordination numbers. No formation energy or thermal conductivity was compared.", "properties": {"density": {"bar": "met", "least_change_taken_as_resolved": "12%"}, "Young's modulus": {"bar": "missed, with an error in a change of 21% (23% among films), against a bar of 11% and 64% for predicting no change", "least_change_taken_as_resolved": "26%"}, "refractive index": {"bar": "missed, with an error in a change of 4.1% among films, against a bar of 3.5% and 19% for predicting no change", "least_change_taken_as_resolved": "7%"}, "dielectric constant κ": {"bar": "missed, with an error in a change of 37% (45% among films), against a bar of 15% and 90% for predicting no change", "least_change_taken_as_resolved": "57%"}, "Tauc gap": {"bar": "missed, with an error in a change of 23%, against a bar of 9% and 39% for predicting no change", "least_change_taken_as_resolved": "26%"}, "mean bond length": {"bar": "missed, with an error in a change of 2.7% among films, against a bar of 2% and 22% for predicting no change", "least_change_taken_as_resolved": "4%"}, "mean coordination number": {"bar": "missed, with an error in a change of 13% (15% among films), against a bar of 10% and 69% for predicting no change", "least_change_taken_as_resolved": "17%"}}}, "atoms_in_the_cell": {"Ca": 9, "N": 32, "O": 25, "Si": 32}, "density_g_per_cm3": 2.82, "youngs_modulus_gpa": 126.435, "mean_coordination": 4.341, "mean_bond_length_angstrom": 1.907, "formation_energy_ev_per_atom": -1.967, "bulk_modulus_gpa": 94.034, "shear_modulus_gpa": 49.547, "failures": [], "structure_from_the_learned_potential": {"cubic_cell_side_angstrom": 10.766, "positions_angstrom": {"Ca": [[3.539, 5.796, 6.181], [8.065, 0.169, 5.705], [7.147, 2.684, 0.157], [9.945, 7.995, 8.032], [0.198, 10.739, 0.396], [5.428, 8.88, 3.185], [7.608, 5.532, 2.327], [9.809, 2.667, 7.717], [6.306, 4.04, 5.459]], "N": [[0.289, 5.484, 2.851], [4.476, 4.929, 4.119], [6.442, 1.429, 4.5], [9.124, 0.671, 1.708], [6.156, 2.897, 8.953], [4.617, 4.107, 7.144], [2.407, 3.233, 2.793], [3.972, 10.475, 4.739], [3.474, 7.418, 3.372], [10.079, 8.793, 1.788], [3.381, 4.199, 9.63], [8.426, 7.959, 6.283], [5.278, 1.227, 6.893], [2.987, 8.066, 6.12], [2.873, 0.342, 2.128], [0.635, 9.553, 6.778], [5.806, 8.845, 5.682], [0.764, 2.544, 9.396], [1.243, 0.856, 4.609], [9.039, 6.772, 0.714], [9.787, 4.744, 9.383], [3.557, 9.853, 7.607], [5.363, 5.59, 9.614], [1.562, 9.219, 4.059], [10.568, 2.759, 2.943], [4.754, 2.516, 2.577], [7.661, 3.004, 2.565], [7.485, 9.417, 0.472], [3.84, 2.434, 5.203], [3.237, 1.866, 8.301], [5.635, 0.188, 9.337], [9.276, 7.261, 3.577]], "O": [[5.867, 6.795, 2.535], [5.843, 8.268, 9.441], [4.788, 9.504, 0.78], [9.795, 1.948, 5.574], [0.81, 6.88, 0.583], [0.935, 4.151, 0.704], [1.538, 8.147, 8.837], [0.873, 3.82, 5.064], [5.994, 6.717, 7.32], [7.496, 4.786, 0.254], [1.419, 6.443, 5.076], [2.96, 2.157, 0.287], [6.399, 0.686, 1.818], [3.211, 6.95, 10.274], [9.488, 2.872, 0.512], [3.992, 5.372, 1.415], [7.747, 9.576, 3.132], [9.734, 5.493, 5.471], [7.162, 6.207, 5.077], [7.936, 1.147, 7.814], [9.821, 9.102, 9.929], [9.809, 9.906, 4.518], [3.033, 10.689, 10.031], [2.037, 9.027, 0.668], [7.895, 6.667, 9.121]], "Si": [[0.553, 10.083, 5.186], [0.344, 5.317, 4.576], [2.486, 10.673, 3.804], [2.082, 8.95, 7.415], [8.999, 8.491, 0.402], [3.264, 10.092, 0.751], [3.922, 5.531, 10.568], [10.638, 3.647, 10.332], [4.982, 4.099, 8.812], [6.359, 1.965, 2.915], [2.445, 2.746, 9.592], [3.95, 0.32, 8.709], [4.065, 2.532, 6.933], [3.265, 2.062, 1.836], [4.425, 6.126, 2.854], [4.959, 1.083, 5.195], [6.268, 6.805, 8.938], [2.338, 7.767, 4.503], [6.769, 7.579, 6.151], [7.753, 10.541, 1.751], [0.914, 3.939, 2.296], [6.391, 1.383, 8.244], [10.424, 6.919, 1.845], [9.171, 2.315, 2.076], [4.235, 9.296, 6.085], [1.835, 7.725, 10.452], [3.819, 3.433, 3.779], [9.282, 8.925, 3.299], [8.605, 5.607, 10.219], [5.997, 9.588, 10.348], [8.761, 6.774, 5.111], [0.246, 2.286, 4.561]]}}, "structure_relaxed_by_dft": {"cubic_cell_side_angstrom": 10.747, "positions_angstrom": {"Ca": [[3.661, 5.841, 6.101], [8.016, 0.089, 5.706], [7.081, 2.705, 0.17], [9.93, 7.969, 8.022], [0.196, 10.726, 0.375], [5.425, 8.889, 3.183], [7.599, 5.523, 2.34], [9.745, 2.627, 7.704], [6.353, 3.959, 5.483]], "N": [[0.285, 5.473, 2.853], [4.552, 4.908, 4.092], [6.443, 1.4, 4.488], [9.116, 0.664, 1.697], [6.179, 2.922, 8.894], [4.585, 4.103, 7.119], [2.422, 3.249, 2.773], [3.964, 10.442, 4.724], [3.494, 7.386, 3.409], [10.059, 8.777, 1.781], [3.38, 4.191, 9.622], [8.41, 7.96, 6.269], [5.262, 1.224, 6.876], [2.969, 8.066, 6.115], [2.861, 0.346, 2.131], [0.621, 9.529, 6.781], [5.799, 8.841, 5.677], [0.751, 2.538, 9.372], [1.232, 0.856, 4.612], [9.024, 6.759, 0.713], [9.757, 4.748, 9.359], [3.548, 9.839, 7.602], [5.353, 5.589, 9.596], [1.549, 9.199, 4.058], [10.557, 2.743, 2.928], [4.76, 2.503, 2.557], [7.655, 2.998, 2.562], [7.463, 9.399, 0.465], [3.845, 2.424, 5.174], [3.23, 1.868, 8.293], [5.608, 0.218, 9.342], [9.264, 7.252, 3.579]], "O": [[5.882, 6.821, 2.513], [5.814, 8.281, 9.397], [4.768, 9.484, 0.778], [9.746, 1.945, 5.557], [0.809, 6.847, 0.587], [0.926, 4.133, 0.7], [1.529, 8.128, 8.835], [0.873, 3.8, 5.042], [5.973, 6.703, 7.302], [7.471, 4.789, 0.263], [1.425, 6.425, 5.081], [2.957, 2.137, 0.279], [6.39, 0.685, 1.803], [3.219, 6.956, 10.284], [9.451, 2.87, 0.497], [4.009, 5.364, 1.42], [7.733, 9.561, 3.127], [9.723, 5.482, 5.479], [7.156, 6.18, 5.082], [7.914, 1.109, 7.791], [9.801, 9.093, 9.901], [9.782, 9.892, 4.522], [3.001, 10.654, 10.013], [2.019, 9.003, 0.694], [7.874, 6.681, 9.11]], "Si": [[0.546, 10.069, 5.19], [0.351, 5.303, 4.578], [2.473, 10.655, 3.805], [2.075, 8.933, 7.413], [8.979, 8.473, 0.394], [3.24, 10.075, 0.759], [3.919, 5.523, 10.555], [10.605, 3.642, 10.304], [4.972, 4.104, 8.781], [6.358, 1.957, 2.912], [2.43, 2.749, 9.573], [3.928, 0.325, 8.703], [4.036, 2.528, 6.909], [3.264, 2.061, 1.831], [4.452, 6.122, 2.846], [4.952, 1.071, 5.174], [6.245, 6.809, 8.923], [2.326, 7.753, 4.503], [6.76, 7.568, 6.14], [7.743, 10.521, 1.739], [0.918, 3.932, 2.294], [6.372, 1.384, 8.223], [10.405, 6.902, 1.849], [9.159, 2.307, 2.062], [4.221, 9.285, 6.081], [1.827, 7.704, 10.447], [3.84, 3.433, 3.758], [9.275, 8.914, 3.293], [8.582, 5.607, 10.204], [5.977, 9.584, 10.331], [8.754, 6.766, 5.11], [0.231, 2.277, 4.552]]}}, "run_times": ["melt and quench on the learned potential PET-MAD-S 1.6 (with VASP's single points, to correct its pressure), 6 runs (98 to 103 atoms): 5,725 to 6,172 s each on 4 vCPUs (AMD EPYC).", "r²SCAN+rVV10 relaxation in VASP, 6 runs (98 to 103 atoms): 343 to 948 s each on 16 vCPUs (AMD EPYC, Intel Xeon).", "r²SCAN response to a field in VASP, 4 runs (98 to 103 atoms): 988 to 3,851 s each on 16 vCPUs (AMD EPYC, Intel Xeon).", "r²SCAN+rVV10 force constants in VASP, 4 runs (98 to 103 atoms): 360 to 636 s each on 16 vCPUs (AMD EPYC, Intel Xeon).", "r²SCAN+rVV10 elastic constants in VASP, 6 runs (98 to 103 atoms): 658 to 954 s each on 16 vCPUs (AMD EPYC, Intel Xeon).", "HSE06 levels in VASP, 4 runs (98 to 103 atoms): 145 to 216 s each on 16 vCPUs (AMD EPYC).", "r²SCAN optical spectrum in VASP, 4 runs (98 to 103 atoms): 536 to 866 s each on 16 vCPUs (AMD EPYC)."]}